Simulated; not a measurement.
{"formula": "BiGaTe", "space_group": "Cm", "property": "point defect", "of": {"defect": "N on Te's site", "site": ["Te", "2a", 0.2502, 0, 0.6809]}, "method": {"name": "HSE06 supercell at one k-point, with the atoms held where r²SCAN+rVV10 left them after a search in PBEsol, and corrected for its size", "program": "VASP 6.6.1, with our DFT code for the band gap and the permittivities, and pydefect 0.10.1 for the correction"}, "notes": ["Only the nearest neighbours are listed, so longer bonds may be left out.", "The remaining notes are on the crystal's structure and ground state.", "The ground state's two gaps alone don't show whether spin–orbit coupling has inverted the bands.", "Without spin–orbit coupling, the gap in r²SCAN+rVV10 of a compound of Pb, Bi or Po can be far wider than the real one, as it is in PbTe and Bi₂Te₃.", "With spin–orbit coupling a gap in r²SCAN+rVV10 is usually too narrow, unless the bands are inverted, so it needn't be nearer the real one than the gap without."], "caution": "Some of these results are doubtful; see the notes after them.", "values": {"host_band_gap_eV": 1.5, "stable_charges": [0, -1], "transition_levels": [{"charges": "0/-1", "above_valence_band_eV": null, "below_conduction_band_eV": null}]}, "structure": {"cell": {"a": 16.307, "b": 4.151, "c": 6.856, "beta": 115.49}, "sites": [["Bi", "2a", 0, 0, 0], ["Bi", "2a", 0.4931, 0, 0.678], ["Ga", "2a", 0.1836, 0, 0.2512], ["Ga", "2a", 0.674, 0, 0.7872], ["Te", "2a", 0.2502, 0, 0.6809], ["Te", "2a", 0.7798, 0, 0.2101]], "relaxed_in": "r²SCAN+rVV10", "starting_structure": "a calculated one from the Alexandria database"}, "ground_state": {"method": "r²SCAN+rVV10", "program": "our DFT code", "energy_above_hull_meV_per_atom": 52, "magnetic_order": "none"}, "notes_on_the_results": {"notes": ["Charges from +1 to −1 were calculated, in a supercell of 48 atoms whose images lie 10.8 Å apart. There, at one mean-value k-point, away from Γ, VASP relaxed nine defect structures with PBEsol, and then, with r²SCAN+rVV10, the best at each charge that the defect held. A relaxation stops, often at its first step in the second functional, once it is predicted to gain under 4 meV more in the first or 8 meV in the second, and that gain is counted. One that runs out of steps may have up to 50 meV left. The size correction (after Kumagai and Oba) uses a static permittivity of 9.5 to 13.8 by axis. Of two sites it is on the one that is lowest at a charge of −1, by 0.15 eV in PBEsol. Its other charges were started only there, and on another site its levels may differ.", "VASP then ran HSE06 on three of the defect's structures and on the perfect cell, with the atoms held. Those are the states that were stable in r²SCAN or might become so, and the hybrid hasn't tested any other charge. The valence-band top is the perfect cell's highest level, moved by r²SCAN's step from its k-point to the true top, and the gap of 1.5 eV is HSE06's by our DFT code. These values leave out spin–orbit coupling, which narrows the ground state's gap by 0.59 eV.", "A carrier that is widely spread in r²SCAN isn't shown to be localised in the hybrid. In so small a cell its exchange with itself and the size correction then make its level too deep, so that isn't settled. In our tests such acceptors came out 0.15 to 0.35 eV deeper than measured.", "As the Fermi level rises through the gap, the defect's charge goes from 0 to −1. (0/−1) isn't settled, and came out 0.26 eV above the valence-band top and 1.24 eV below the conduction-band bottom. No positive state was found to be stable in the gap (though the crossing (+1/0) lies only 0.04 eV inside the valence band).", "Counting from the valence-band top, the study from r²SCAN+rVV10's energies, in the same gap, has (0/−1) at 0.17 eV.", "At a charge of −1, it has 3 Ga at 1.93 Å, where Te had 3 Ga at 2.67 Å, and lies 0.5 Å off the site. At a charge of 0, with one unpaired electron and 46% of the atoms' spin on one N and three Bi, it has 3 Ga at 1.94 Å, where Te had 3 Ga at 2.67 Å, and lies 0.6 Å off the site."], "on_the_method": {"known_error": "Only two deep acceptors' levels were checked, which were 0.06 and 0.13 eV deeper than measured."}}, "run_times": {"this_property": ["Our DFT code, r²SCAN single point, 2 runs (6 atoms): 8 s (48 k-points) and 18 s (200 k-points) on 4 vCPUs (AMD EPYC).", "Our DFT code, r²SCAN single point with band energies, 5 runs (6 atoms): from 10 s (48 k-points, bands at 11 k-points) to 24 s (135 k-points, bands at 4 k-points) on 4 vCPUs, summing to 90 s.", "Our DFT code, HSE06 single point with band energies (6 atoms, 80 k-points, bands at 5 k-points): 3.4 min on 16 vCPUs (Intel Xeon).", "Our DFT code, r²SCAN DFPT Γ-point phonons, permittivity and Born charges with their ground state (6 atoms, 135 k-points, 525-point k-mesh for the density and further k-points of its own for the field's response): 2.6 min on 16 vCPUs (Intel Xeon).", "pydefect, finite-size charge corrections, 11 runs: 2 s each on 4 vCPUs (Intel Xeon), summing to 22 s.", "Its runs, timed or not, include those on the perfect crystal, and the semilocal search for the defect's structures."]}}